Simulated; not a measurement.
{"formula": "LaCe3Ti4O12", "space_group": "Pm", "property": "orbital make-up of the electronic states", "method": {"name": "r²SCAN+U (U = 1 eV on Ce and 1.4 eV on Ti), with Löwdin's projections of the states", "program": "dft", "known_error": "We haven't tested it with a U on an f shell, and without a U another choice of orbitals often changes a share by 10 to 60% of itself, and typically moves a centre by 0.1 eV, or by 0.3 for an early metal's d and 0.7 for a metal's p."}, "notes": ["The DFT code projects the states on free atoms' orbitals, made orthogonal by Löwdin's method, and our own script averages over energy, so counts and shares are approximate.", "A shell's centre is the mean energy of the middle 80% of its filled states, over all its element's atoms, and its marks are the means around their 10% and 90% points. Its count includes its share of the bonds, so a formally empty shell has one too.", "What a shell has below the lowest energy that is counted, as in the 2s bands of N, O and F, is left out, so its count can be short.", "Energies are from the valence-band top, and states are counted down to −12 eV. A shell may have gaps between its marks, so its centre is a mean and needn't be a level. Weight in a distant band can pull a mark far out, and the centre too.", "The U lowers the filled states of the shell that it acts on and raises the empty ones, so these figures depend on its size.", "The shares of the highest filled and the lowest empty state are means over any states that are degenerate with them. Those within 0.3 eV can differ, since a flatter band nearby can outweigh that state.", "The rest of the states lies in shells that aren't named, such as most elements' outer s, or in no orbital, as between the atoms. Most metals' empty p shells aren't projected on, so their neighbours' counts and shares take in part of that weight.", "The d shells of La and Ce are wide enough to take in part of the neighbours' states, so their weight in the filled states can be too high.", "The f shell of La is empty in the free atom, so its count is mixed in from other states, and its weight in the filled states depends much on the projection.", "These states are calculated without spin–orbit coupling, which would split Ce 4f.", "The remaining notes are on the crystal's structure and ground state.", "In our tests on oxides, the gap in r²SCAN with a U missed measured ones by 0.5 eV on average, and was about as often too wide as too narrow.", "r²SCAN+U can choose the wrong magnetic order, or give one to a crystal that really has none."], "caution": "The crystal's structure or ground state is in some doubt; see the notes after the results.", "structure": {"cell": {"a": 5.584, "b": 7.857, "c": 5.703, "beta": 89.98}, "sites": [["La", "1a", 0.0021, 0, -0.0031], ["Ce", "1a", 0.4785, 0, 0.4958], ["Ce", "1b", 0.5028, 0.5, 0.6031], ["Ce", "1b", 0.9792, 0.5, 0.1052], ["Ti", "2c", 0.4905, 0.2508, 0.0496], ["Ti", "2c", 0.9906, 0.2504, 0.5499], ["O", "1a", 0.5778, 0, 0.0656], ["O", "1a", 0.8981, 0, 0.5635], ["O", "1b", 0.0831, 0.5, 0.5341], ["O", "1b", 0.3989, 0.5, 0.0329], ["O", "2c", 0.1964, 0.2078, 0.2498], ["O", "2c", 0.2859, 0.205, 0.7488], ["O", "2c", 0.6967, 0.2953, 0.3497], ["O", "2c", 0.7857, 0.2948, 0.8513]], "relaxed_in": "r²SCAN+U (U = 1 eV on Ce and 1.4 eV on Ti)", "starting_structure": "a guess, made by putting other elements into another crystal's structure, and relaxing or resizing it with learned potentials"}, "values": {"filled_shells": {"La 5d": {"electrons_per_atom": 1.2, "centre_eV": -5.59, "lower_mark_eV": -6.8, "upper_mark_eV": -4.0}, "La 4f": {"electrons_per_atom": 0.2, "centre_eV": -4.44, "lower_mark_eV": -6.1, "upper_mark_eV": -1.6}, "Ce 5d": {"electrons_per_atom": 1.2, "centre_eV": -5.59, "lower_mark_eV": -6.8, "upper_mark_eV": -3.9}, "Ce 4f": {"electrons_per_atom": 1.2, "centre_eV": -0.86, "lower_mark_eV": -4.2, "upper_mark_eV": -0.4}, "Ti 3d": {"electrons_per_atom": 2.1, "centre_eV": -3.88, "lower_mark_eV": -6.5, "upper_mark_eV": -0.3}, "O 2p": {"electrons_per_atom": 4.9, "centre_eV": -5.09, "lower_mark_eV": -6.5, "upper_mark_eV": -3.8}}, "shares_within_0.3_eV_of_the_valence_band_top_percent": {"Ti 3d": 66, "O 2p": 16, "Ce 4f": 12, "Ce 5d": 3, "La 5d": 1, "La 4f": 1, "the rest": 2}, "shares_within_0.3_eV_of_the_conduction_band_bottom_percent": {"Ti 3d": 73, "Ce 4f": 14, "O 2p": 6, "Ce 5d": 3, "La 5d": 1, "La 4f": 1, "the rest": 1}, "shares_of_the_highest_filled_state_percent": {"Ti 3d": 65, "Ce 4f": 15, "O 2p": 13, "Ce 5d": 3, "La 5d": 1, "La 4f": 1, "the rest": 2}, "shares_of_the_lowest_empty_state_percent": {"Ti 3d": 92, "Ce 4f": 3, "O 2p": 2, "Ce 5d": 2, "La 5d": 1}, "other_spins_edge_below_the_valence_band_top_eV": 3.37, "other_spins_edge_above_the_conduction_band_bottom_eV": 0.42, "top_and_bottom_have_opposite_spins": false}, "ground_state": {"method": "r²SCAN+U", "program": "dft", "energy_above_hull_meV_per_atom": 3, "magnetic_order": "ferromagnetic", "kind_of_order_is_decided_in_this_method": false}, "notes_on_the_results": {"notes": ["The remaining notes are on the crystal's structure and ground state.", "The magnetic order is undecided, since the lowest states are too close to rank with confidence.", "The electrons with a U may settle in several states, and this is the lowest that a search found in this cell."]}, "run_times": {"this_property": ["r²SCAN+U single point with density of states (20 atoms, 120 k-points, 700-point k-mesh for the density of states, spin-polarised): 2.5 min on 16 vCPUs (AMD EPYC)."]}}